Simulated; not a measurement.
{"formula": "Ba3Ni4In4", "space_group": "I-43m", "property": "optical response and colour of a metal", "method": {"name": "r²SCAN", "program": "dft", "known_error": "In our tests on 21 metals, its reflectance near 633 nm missed the measured one by 4 percentage points in the median, but by 19 to 28 in copper, TiN and AuAl₂, and in an earlier test by 38 in VN."}, "notes": ["The spectrum is that of independent particles, without local fields or spin–orbit coupling. The free electrons' damping isn't calculated, but taken as 0.1 eV. The transitions between bands are smeared by 0.1 eV, and their lifetimes, which would smooth peaks and dips, are left out.", "A reflectance is a flat surface's at normal incidence, and the colour is that of its mirror reflection in daylight. They and ε are means over polarisations. The film is free-standing and has that mean ε, and the sunlight is AM1.5G. The sphere is far smaller than the wavelength, and a value for a range is a mean over photon energy. The dip is the lowest clear local minimum from 390 to 750 nm, and its place is only rough.", "The lowest plasmon is taken as the first energy at which ε₁ rises through zero with an ε₂ under 2, or under 5 if that zero is sharp. The strongest peak of energy loss can lie far higher. Over 8 eV ε₁ often grazes zero, so the plasmon can be many eV wide, and another zero could have counted. Its energy hasn't been tested against measurement."], "structure": {"cell": {"a": 8.108}, "sites": [["Ba", "6b", 0, 0.5, 0.5], ["Ni", "8c", 0.1088, 0.1088, 0.1088], ["In", "8c", 0.297, 0.297, 0.297]], "relaxed_in": "r²SCAN", "starting_structure": "a calculated one from the Alexandria database"}, "values": {"unscreened_plasma_energy_of_free_electrons_eV": 2.87, "lowest_plasmon_eV": 10.42, "interband_onset_eV": null, "reflectance_percent": {"450 nm": 47, "550 nm": 53, "633 nm": 56, "650 nm": 56}, "permittivity_at_633_nm": {"ε1": -4.0, "ε2": 17}, "dip_in_reflectance": {"wavelength_nm": 410, "reflectance_percent": 41}, "interband_ε2": {"0.5 eV": 60, "0.75 eV": 37, "1 eV": 20, "1.25 eV": 27, "1.5 eV": 21, "2 eV": 16, "3 eV": 8.9, "5 eV": 5.3}, "plasmonic_quality_−ε1/ε2_at_633_nm": 0.24, "colour_CIELAB": {"L*": 78, "a*": 0, "b*": 7, "C*": 7}, "sunlight_absorbed_by_an_opaque_piece_percent": 44, "daylight_through_a_10_nm_film_percent": 31, "absorption_of_a_small_sphere_in_water_um2_per_um3": {"400 to 700 nm": 23, "700 to 1350 nm": 6.4}, "mean_interband_ε2_from_800_to_2500_nm": 31}, "ground_state": {"method": "r²SCAN", "program": "dft", "energy_above_hull_meV_per_atom": 114, "magnetic_order": "none"}, "notes_on_the_results": {"notes": ["The mean ε₁ first rises through zero at 1.04 eV, but with an ε₂ of 22 that is too damped to count as a plasmon. The lowest zero that is sharp, or has little loss, is the plasmon at 10.42 eV.", "The mean ε₂ of the transitions between bands is already over 1 at 0.3 eV, the lowest energy that is looked at, so no onset is given. A clear window, in which it stays under 1 just above the plasmon, is looked for only where the plasmon lies under 5 eV.", "The absorption of a small sphere of it in water has no strong, clear peak between 0.5 and 5 eV, but rises to 82 μm² per μm³ by 5 eV. The sphere's plasmon needs ε₁ near −3.5 and a small ε₂."]}, "run_times": {"this_property": ["r²SCAN single point with independent-particle optics (11 atoms, 6×6×6 k-mesh, 188 bands, k·p interpolation between the k-points): 80 s on 4 vCPUs (AMD EPYC)."]}}